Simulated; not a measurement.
{"formula": "Y2Nb4Al3C3", "space_group": "C2/c", "property": "magnetic ground state among collinear orders", "method": {"name": "r²SCAN", "program": "dft", "known_error": "On metals with no moment on V to Ni or in an f shell in our tests, it told rightly whether a magnet has a net moment or is an antiferromagnet in 4 of 7, gave moments to 7 of 18 that have no magnetic order, and made weak magnets' moments several times too large. Its competing phases and elements may have used any of our builds. Put on one zero, their energies agreed within 0.13 meV per atom in nine of ten, but about one magnetic run in fifty ended in another state."}, "notes": ["The moments are spins alone, and a site's is that within a sphere whose radius is about 0.4 of its atom's shortest bond.", "A label such as Nb1 counts that element's sites, in the structure's order.", "The polarisation is averaged over about 0.1 eV."], "caution": "Some of these results are doubtful; see the notes after them.", "structure": {"cell": {"a": 9.773, "b": 5.631, "c": 14.52, "beta": 103.37}, "sites": [["Y", "8f", 0.041, 0.0803, 0.8857], ["Nb", "8f", 0.1106, 0.4051, 0.079], ["Nb", "8f", 0.2289, 0.4217, 0.421], ["Al", "4e", 0, 0.4239, 0.25], ["Al", "8f", 0.247, 0.1604, 0.2518], ["C", "4c", 0.25, 0.25, 0], ["C", "8f", 0.0869, 0.2613, 0.4999]], "relaxed_in": "r²SCAN", "starting_structure": "a calculated one from the Open Quantum Materials Database"}, "values": {"magnetic_order": "ferromagnetic", "kind_of_order_is_decided_in_this_method": false, "net_moment_μB_per_formula_unit": 0.69, "magnetisation_T": 0.042, "site_moments_μB": {"Y": 0.04, "Nb1": 0.04, "Nb2": 0.04}, "spin_polarisation_at_fermi_level_percent": 10, "list_of_orders": [{"order": "parallel spins", "energy_meV_per_magnetic_atom": 0}, {"order": "no moments", "energy_meV_per_magnetic_atom": 3.2}]}, "ground_state": {"method": "r²SCAN", "program": "dft", "energy_above_hull_meV_per_atom": 0}, "notes_on_the_results": {"notes": ["By their coarse meshes of k-points, the list's energies can be several meV off.", "The magnetic order is undecided, since the lowest states are too close to rank with confidence. One of them has no moments, and the values are for another. DFT often gives a metal weak moments that the real one lacks, so this one's may not be real.", "No state is clearly lower than this one, of those found from eight collinear starts. The list's distances and energies, per Y or Nb atom, are from rougher runs with fewer k-points, on the structure relaxed from parallel spins. With the full k-points, and relaxed only where that promised a gain, the best other state lies 3.2 meV per Y or Nb atom higher. One rougher run, whose opposed spins are slight within the atomic spheres, ended 0.5 meV per Y or Nb atom above parallel spins, and isn't counted among the other states."]}}